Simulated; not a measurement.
{"formula": "Hf2Ru5SiB2", "space_group": "P4/mbm", "property": "Mössbauer parameters", "of": {"nucleus": "99Ru"}, "method": {"name": "r²SCAN", "program": "dft", "known_error": "In our tests its isomer shifts missed 11 measured ones by 0.06 mm/s on average, of a range of 1.9."}, "notes": ["The parameters are for atoms at rest. Velocities are for the γ ray of 89.4 keV. The coupling is eQVzz, for the excited level's tabulated quadrupole moment Q of +231 mb (Stone, IAEA, INDC(NDS)-0833, 2021). A site's number counts its element's sites in the structure's order.", "The isomer shift is against Ru metal, from the density at the nucleus by a straight line that is fitted to the measured shifts of 11 sites. Four of those are complex ions, which we calculated in salts of our own choice. We haven't compared this nucleus's calculated couplings with measured ones.", "Spin–orbit coupling is left out, which can move the gradients at and beside Hf. In our tests it moved some heavy elements' by next to nothing, and Bi's in Bi₂Se₃ by over half."], "values": {"sites": {"Ru1": {"isomer_shift_mm_per_s": -0.1, "quadrupole_coupling_mm_per_s": -0.45, "Vzz_1e21_V_per_m2": -5.85, "asymmetry": 0.37, "Vzz_axis": "at right angles to c"}, "Ru2": {"isomer_shift_mm_per_s": -0.28, "quadrupole_coupling_mm_per_s": 0.29, "Vzz_1e21_V_per_m2": 3.77, "asymmetry": 0.78, "Vzz_axis": "along c"}}, "mean_isomer_shift_mm_per_s": -0.24}, "structure": {"cell": {"a": 9.24, "c": 3.025}, "sites": [["Hf", "4g", 0.1754, 0.6754, 0], ["Ru", "2c", 0, 0.5, 0.5], ["Ru", "8j", 0.069, 0.2111, 0.5], ["Si", "2a", 0, 0, 0], ["B", "4g", 0.3756, 0.8756, 0]], "relaxed_in": "r²SCAN", "starting_structure": "a calculated one from the Alexandria database"}, "ground_state": {"method": "r²SCAN", "program": "dft", "energy_above_hull_meV_per_atom": 0, "magnetic_order": "none"}, "notes_on_the_results": {"notes": ["At Ru2, a coarser mesh of k-points changes the quadrupole coupling by 0.04 mm/s.", "By Löwdin's projections, Ru1's d orbitals hold 7.27 electrons, and dxy + dx²−y² − (dxz + dyz)/2 − dz² is +0.17, with z along the axis of Vzz; Ru2's d orbitals hold 7.37 electrons, and dxy + dx²−y² − (dxz + dyz)/2 − dz² is +0.06, with z along the axis of Vzz. These counts move charge from anions to cations, so they compare only between sites with like neighbours, and to about 0.03 electron. A positive imbalance makes Vzz more positive, but uneven p orbitals, which aren't counted, often outweigh it."]}, "run_times": {"this_property": ["r²SCAN single point with electric field gradients, 2 runs (20 atoms): 13 s (352 k-points) and 23 s (700 k-points) on 16 vCPUs (AMD EPYC).", "r²SCAN single point (20 atoms, 352 k-points): 19 s on 16 vCPUs (AMD EPYC).", "Together these used 15 vCPU-minutes."]}}